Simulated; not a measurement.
{"formula": "C4H20MnN4O18V6", "space_group": "P-1", "property": "effective masses", "method": {"name": "r²SCAN+U+rVV10 without spin–orbit coupling or phonons, as the bare bands' conductivity masses, averaged over each edge's carriers at 300 K", "program": "The DFT code and BoltzTraP2 26.3.1"}, "notes": ["A carrier's mass is the harmonic mean over directions.", "The distance to the next band is the least at one k-point, among the states within 0.1 eV of the edge.", "A density-of-states mass is that of one band with both spins which would hold as many carriers.", "The moments are held in their order, which a real crystal may have lost at 300 K. Another order, even of nearly the same energy, can halve or double a heavy mass.", "Values are capped at 50 mₑ. A heavier mass is only rough, and the interpolation's noise can make it far too light.", "These masses can depend strongly on the U, and with the same U two codes differed by a quarter in one of our tests. Real carriers in such a crystal may hop as small polarons, which are left out.", "Coordinates of k are in the reciprocal axes of the conventional cell.", "The remaining notes are on the crystal's structure and ground state.", "In our tests on oxides, the gap in r²SCAN with a U missed measured ones by 0.5 eV on average, and was about as often too wide as too narrow.", "r²SCAN+U+rVV10 can choose the wrong magnetic order, or give one to a crystal that really has none."], "caution": "Some of these results are doubtful; see the notes after them.", "structure": {"cell": {"a": 8.007, "b": 8.363, "c": 8.714, "alpha": 77.78, "beta": 63.49, "gamma": 83.6}, "sites": [["N", "2i", 0.28, 0.6671, 0.2088], ["N", "2i", 0.3181, 0.3639, 0.8226], ["H", "2i", 0.1595, 0.7164, 0.2015], ["H", "2i", 0.2346, 0.2843, 0.9362], ["H", "2i", 0.245, 0.5737, 0.3166], ["H", "2i", 0.234, 0.4128, 0.7629], ["H", "2i", 0.2878, 0.8765, 0.3016], ["H", "2i", 0.3558, 0.6175, 0.0972], ["H", "2i", 0.3598, 0.4588, 0.8557], ["H", "2i", 0.4261, 0.1758, 0.6787], ["H", "2i", 0.4492, 0.6393, 0.4174], ["H", "2i", 0.4596, 0.8664, 0.0875], ["Mn", "1a", 0, 0, 0], ["V", "2i", 0.0241, 0.7133, 0.7443], ["V", "2i", 0.1737, 0.2285, 0.5345], ["V", "2i", 0.4151, 0.7915, 0.7554], ["C", "2i", 0.3872, 0.7958, 0.2185], ["C", "2i", 0.4799, 0.276, 0.7042], ["O", "2i", 0.014, 0.2164, 0.4469], ["O", "2i", 0.0544, 0.4686, 0.1608], ["O", "2i", 0.0719, 0.1603, 0.7496], ["O", "2i", 0.0828, 0.1641, 0.1078], ["O", "2i", 0.2308, 0.4187, 0.5027], ["O", "2i", 0.2695, 0.7149, 0.683], ["O", "2i", 0.2856, 0.9163, 0.8908], ["O", "2i", 0.381, 0.1121, 0.4242], ["O", "2i", 0.4798, 0.6331, 0.8668]], "relaxed_in": "r²SCAN+U+rVV10 (U = 1.7 eV on Mn and 1 eV on V)", "starting_structure": "a measured one from the Crystallography Open Database"}, "values": {"electron_mass_mₑ": 3.0, "electron_masses_by_direction_mₑ": {"at 2° from a": 1.2, "at 18° from the normal to the ab plane": 6.5, "at 8° from the normal to the ac plane": 23}, "electron_mass_within_layers_mₑ": 2.1, "electron_density_of_states_mass_mₑ": 2.6, "effective_density_of_conduction_states_at_300_K_per_cm3": 1e+20, "conduction_bottom_at": "zone-boundary point k = (0.5, 0.5, 0.5)", "distance_to_the_next_conduction_band_of_its_spin_eV": 0.01, "distance_to_the_conduction_bottom_of_the_other_spin_eV": 0.06, "hole_mass_mₑ": 15, "hole_masses_by_direction_mₑ": {"at 7° from [10−1]": 5.8, "at 13° from [101]": 42, "normal to the ac plane": "over 50"}, "hole_mass_within_layers_mₑ": 10, "hole_density_of_states_mass_mₑ": 7.9, "effective_density_of_valence_states_at_300_K_per_cm3": 5.6e+20, "valence_top_at": "zone-boundary point k = (0.5, 0.5, 0)", "distance_to_the_next_valence_band_of_its_spin_eV": 0.05, "distance_to_the_valence_top_of_the_other_spin_eV": 1.2}, "ground_state": {"method": "r²SCAN+U+rVV10", "program": "dft", "energy_above_hull_meV_per_atom": 110, "magnetic_order": "ferromagnetic", "kind_of_order_is_decided_in_this_method": false}, "notes_on_the_results": {"notes": ["Holes, whose edge lies at the zone-boundary point k = (0.5, 0.5, 0): 5.79 mₑ at 7° from [10−1], 41.6 at 13° from [101] and 390 normal to the ac plane, with a harmonic mean of 15.1. Within the layers the mass runs from 5.80 mₑ at 7° from [10−1] to 41.6 at 13° from [101], with a harmonic mean of 10.2. Their density-of-states mass, that of one band with both spins which would hold as many carriers as all their valleys do, is 7.93 mₑ. At the edge's own wavevector, the next band of its spin lies 0.21 eV lower. Among the states within 0.1 eV of the edge, that vertical distance falls to about 0.05 eV. The other spin's edge lies about 1.20 eV lower.", "The remaining notes are on the crystal's structure and ground state.", "The magnetic order is undecided, since the lowest states are too close to rank with confidence. The spins lie 8.0 Å or more apart and hardly couple, so they would be paramagnetic at all but the lowest temperatures."], "on_the_method": {"known_error": "We have no test on magnets or on bands as narrow as its holes', whose masses depend strongly on the functional and the U, and whose real carriers often hop as small polarons."}}, "run_times": {"this_property": ["r²SCAN+U+rVV10 single point with band energies, 7 runs (53 atoms, 100 k-points, spin-polarised): from 82 s (bands at 44 k-points) to 3.1 min (bands at 301 k-points) on 16 vCPUs (AMD EPYC), summing to 14 min.", "BoltzTraP2, band interpolation and Boltzmann transport (53 atoms, 6 bands, 367 irreducible k-points): 5 s on 4 vCPUs (Intel Xeon).", "Together these used 3.8 vCPU-hours."]}}